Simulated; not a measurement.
{"material": "amorphous LuTaO₄ on GaN", "family": "amorphous insulators on GaN and silicon carbide", "design": {"channel": "GaN", "host": "Lu", "guest": "Ta", "share": 0.5, "nitrogen": 0}, "what": "one cell of amorphous LuTaO₄", "formula": "Lu16Ta16O64", "method": "Quenched from the melt with the learned potential PET-MAD, which also gave the vibrations, and relaxed with its cell in r²SCAN (our DFT code). The gap with vibrations is from one snapshot, so its difference from the gap at rest is noisy. A gap is at Γ. It passes over one filled level for every 20 anions, and up to as many empty ones that are spread over fewer than ten atoms. The optical permittivity is from r²SCAN in VASP.", "check_against_measurements": {"summary": "Barriers for holes were compared with 18 photoemission values from three groups, mostly of simple oxides on GaN. A change of insulator within one group's values was 0.63 eV off, against 1.03 eV for predicting no change, but among the metal oxides alone it was hardly better than predicting no change. Barriers for electrons failed the same check (1.6 eV off, no better than no change), and oxynitrides, the interface's own dipole and the other properties are unchecked.", "properties": {"barrier for holes": {"bar": "missed, with an error in a change of 0.63 eV, where 0.5 was allowed and predicting no change gives 1.03", "least_change_taken_as_resolved": "0.65 eV"}}, "failed": {"barrier for electrons": "an error in a change of 1.63 eV, against a bar of 0.50 and 1.60 for predicting no change"}}, "known_limit": "Against 12 measured cases on GaN and SiC, ten of this method's conduction edges were within about 0.8 eV, as often high as low. MgO's was about 3 eV too low, and that of an oxide of Al and Ti 1.5 eV too high. So a change in the barrier for electrons between insulators was no better than predicting none.", "caveats": ["By our own rule, a cell is partly crystallised if its cations' strongest Bragg peak is over half a perfect crystal's. Glassy ones have 0.15 to 0.4 of it, and some lie between.", "The hybrid's gaps of these glasses can miss those of real films by about 2 eV either way. Silica's is 9.9 eV against a measured 8.9 (Afanas'ev and Stesmans, 2000), and MgO's barriers on GaN are 2.3 eV for holes and 0.1 for electrons, against a measured 1.2 and 2.8 (Supardan and colleagues, 2019)."], "quench_ps": 14.1, "partly_crystallised": false, "density_g_cm3": 8.421, "optical_permittivity_zz": 3.979, "gap_ev": {"r2scan": 4.156, "hse06": 5.315, "dielectric_dependent_pbe0": 6.096, "dielectric_dependent_pbe0_with_vibrations": 5.959}, "cations": {"Lu": {"anions_around": 7.188, "median_bond_angstrom": 2.295}, "Ta": {"anions_around": 5.562, "median_bond_angstrom": 1.958}}, "largest_force_left_ev_angstrom": 0.029, "structure_from_learned_potential": {"lattice_angstrom": [[11.033, 0.0, 0.0], [0.0, 11.033, 0.0], [0.0, 0.0, 11.033]], "sites_fractional": [["O", 0.2489, 0.5475, 0.7874], ["Lu", 0.6766, 0.8596, 0.4502], ["O", 0.8006, 0.8899, 0.2857], ["O", 0.4263, 0.5468, 0.3734], ["Ta", 0.5359, 0.9755, 0.7409], ["O", 0.7289, 0.1328, 0.1838], ["O", 0.3983, 0.6621, 0.6214], ["Ta", 0.3486, 0.1403, 0.9624], ["O", 0.4899, 0.1472, 0.0502], ["O", 0.7245, 0.5709, 0.0129], ["O", 0.0361, 0.2922, 0.2144], ["O", 0.2044, 0.1983, 0.0614], ["O", 0.2164, 0.2177, 0.578], ["O", 0.2018, 0.4439, 0.3235], ["Lu", 0.3265, 0.5555, 0.1966], ["Lu", 0.5026, 0.404, 0.4678], ["O", 0.8963, 0.2746, 0.0182], ["O", 0.6135, 0.3075, 0.8852], ["Ta", 0.2299, 0.6594, 0.657], ["O", 0.0391, 0.8584, 0.2347], ["O", 0.3981, 0.0463, 0.8301], ["O", 0.1582, 0.0022, 0.4937], ["Ta", 0.4175, 0.8864, 0.2315], ["Ta", 0.9738, 0.4011, 0.1003], ["Lu", 0.1086, 0.9534, 0.6779], ["O", 0.8807, 0.1337, 0.8407], ["O", 0.87, 0.4916, 0.1939], ["O", 0.4768, 0.0356, 0.29], ["O", 0.7754, 0.6815, 0.7637], ["O", 0.7437, 0.0577, 0.4513], ["O", 0.4977, 0.8158, 0.8031], ["O", 0.0245, 0.3434, 0.4532], ["Ta", 0.0798, 0.1759, 0.4804], ["Lu", 0.4845, 0.4335, 0.9835], ["O", 0.64, 0.352, 0.1114], ["Ta", 0.1303, 0.9241, 0.1017], ["O", 0.2343, 0.8015, 0.7582], ["O", 0.5879, 0.6912, 0.5125], ["Ta", 0.5937, 0.3594, 0.7226], ["Ta", 0.2109, 0.2964, 0.2105], ["O", 0.1396, 0.0799, 0.8205], ["O", 0.2187, 0.1859, 0.3363], ["O", 0.3539, 0.2991, 0.8898], ["O", 0.8212, 0.7495, 0.5105], ["Ta", 0.8224, 0.0551, 0.3049], ["O", 0.5336, 0.7962, 0.3262], ["O", 0.666, 0.9102, 0.6401], ["O", 0.9772, 0.1024, 0.3448], ["Ta", 0.6746, 0.5077, 0.1884], ["Lu", 0.1466, 0.5905, 0.942], ["Ta", 0.0299, 0.1686, 0.9118], ["O", 0.9783, 0.121, 0.6023], ["O", 0.6463, 0.4819, 0.6044], ["Ta", 0.8481, 0.6416, 0.9223], ["O", 0.4614, 0.2425, 0.3965], ["Lu", 0.1625, 0.8249, 0.3869], ["Ta", 0.4204, 0.7056, 0.441], ["O", 0.4703, 0.0452, 0.6032], ["Lu", 0.7961, 0.073, 0.6706], ["O", 0.085, 0.7651, 0.5855], ["Lu", 0.8986, 0.7239, 0.2277], ["Lu", 0.7207, 0.1823, 0.977], ["O", 0.4413, 0.3423, 0.6498], ["O", 0.0329, 0.6379, 0.3434], ["Ta", 0.0873, 0.5062, 0.4467], ["Lu", 0.5822, 0.6656, 0.7097], ["O", 0.3342, 0.6103, 0.0057], ["Lu", 0.3576, 0.0858, 0.4571], ["Lu", 0.7597, 0.5633, 0.4663], ["Lu", 0.2427, 0.3468, 0.728], ["O", 0.6942, 0.2422, 0.6562], ["O", 0.6589, 0.426, 0.3463], ["O", 0.8887, 0.7573, 0.0317], ["O", 0.3734, 0.3527, 0.1633], ["Lu", 0.3485, 0.8037, 0.9338], ["O", 0.2472, 0.9491, 0.2367], ["O", 0.353, 0.8694, 0.454], ["Ta", 0.9241, 0.7267, 0.652], ["O", 0.6549, 0.0578, 0.8312], ["O", 0.1447, 0.4607, 0.0947], ["O", 0.2724, 0.979, 0.0084], ["O", 0.2367, 0.6564, 0.4712], ["Lu", 0.5431, 0.2157, 0.2274], ["O", 0.0921, 0.3169, 0.8552], ["O", 0.0032, 0.6657, 0.7997], ["O", 0.5209, 0.5572, 0.1469], ["O", 0.1715, 0.4877, 0.5963], ["O", 0.4678, 0.8556, 0.079], ["O", 0.9392, 0.5591, 0.5529], ["O", 0.1516, 0.7777, 0.0165], ["O", 0.5418, 0.5144, 0.8172], ["O", 0.9592, 0.5157, 0.9612], ["O", 0.7319, 0.6452, 0.2893], ["O", 0.3183, 0.7334, 0.2712], ["O", 0.019, 0.0382, 0.0425], ["O", 0.9219, 0.8939, 0.6946]]}, "structure_after_r2scan": {"lattice_angstrom": [[11.186, -0.064, -0.042], [-0.064, 10.5, -0.107], [-0.042, -0.107, 11.282]], "sites_fractional": [["O", 0.2566, 0.56, 0.7859], ["Lu", 0.6869, 0.8238, 0.4335], ["O", 0.8075, 0.8777, 0.2774], ["O", 0.4071, 0.544, 0.3684], ["Ta", 0.5372, 0.9759, 0.74], ["O", 0.7259, 0.1379, 0.1922], ["O", 0.3998, 0.6829, 0.6097], ["Ta", 0.359, 0.1455, 0.9668], ["O", 0.5024, 0.1536, 0.0488], ["O", 0.7444, 0.5979, 0.0558], ["O", 0.0331, 0.2677, 0.2071], ["O", 0.2122, 0.1924, 0.062], ["O", 0.2158, 0.2102, 0.575], ["O", 0.1927, 0.4427, 0.3253], ["Lu", 0.3231, 0.5467, 0.1909], ["Lu", 0.505, 0.4268, 0.4762], ["O", 0.8925, 0.2954, 0.0121], ["O", 0.6198, 0.3133, 0.8792], ["Ta", 0.2382, 0.6688, 0.657], ["O", 0.0412, 0.8475, 0.2053], ["O", 0.4127, 0.0621, 0.8317], ["O", 0.1395, 0.9857, 0.493], ["Ta", 0.4098, 0.8914, 0.2247], ["Ta", 0.9678, 0.401, 0.1244], ["Lu", 0.1025, 0.9551, 0.6768], ["O", 0.8906, 0.1492, 0.8265], ["O", 0.8611, 0.4639, 0.2353], ["O", 0.463, 0.0514, 0.2783], ["O", 0.7753, 0.6833, 0.7863], ["O", 0.7403, 0.0384, 0.4503], ["O", 0.4986, 0.8124, 0.8017], ["O", 0.0225, 0.3433, 0.4509], ["Ta", 0.0755, 0.1701, 0.4794], ["Lu", 0.4913, 0.4531, 0.9699], ["O", 0.6423, 0.3605, 0.1037], ["Ta", 0.1305, 0.92, 0.076], ["O", 0.2431, 0.8226, 0.7517], ["O", 0.5718, 0.6686, 0.4928], ["Ta", 0.5996, 0.3605, 0.719], ["Ta", 0.2081, 0.2839, 0.2121], ["O", 0.1447, 0.1167, 0.8016], ["O", 0.211, 0.1764, 0.3416], ["O", 0.3571, 0.3112, 0.8958], ["O", 0.7956, 0.7084, 0.5485], ["Ta", 0.8161, 0.0508, 0.3073], ["O", 0.5274, 0.8025, 0.322], ["O", 0.6545, 0.8926, 0.6334], ["O", 0.9706, 0.0942, 0.3496], ["Ta", 0.6679, 0.5149, 0.1954], ["Lu", 0.1458, 0.5532, 0.942], ["Ta", 0.0315, 0.1869, 0.9025], ["O", 0.9737, 0.1215, 0.5999], ["O", 0.6654, 0.4777, 0.6014], ["Ta", 0.8541, 0.6629, 0.9391], ["O", 0.4642, 0.2535, 0.4086], ["Lu", 0.1563, 0.8318, 0.3634], ["Ta", 0.4113, 0.7122, 0.4323], ["O", 0.4627, 0.0431, 0.6085], ["Lu", 0.7973, 0.0602, 0.6704], ["O", 0.0794, 0.7449, 0.6147], ["Lu", 0.9016, 0.7082, 0.2087], ["Lu", 0.7099, 0.1854, 0.9847], ["O", 0.4442, 0.3494, 0.6542], ["O", 0.0186, 0.6433, 0.3557], ["Ta", 0.0975, 0.5123, 0.4506], ["Lu", 0.6032, 0.681, 0.6873], ["O", 0.3369, 0.5896, 0.0017], ["Lu", 0.36, 0.0964, 0.463], ["Lu", 0.792, 0.5236, 0.4566], ["Lu", 0.2488, 0.339, 0.727], ["O", 0.6879, 0.2291, 0.6537], ["O", 0.6452, 0.4156, 0.3415], ["O", 0.88, 0.8099, 0.0143], ["O", 0.3721, 0.34, 0.1803], ["Lu", 0.3492, 0.7894, 0.9244], ["O", 0.2415, 0.9511, 0.2099], ["O", 0.3449, 0.8864, 0.4273], ["Ta", 0.9198, 0.7009, 0.6697], ["O", 0.6659, 0.0505, 0.8305], ["O", 0.1473, 0.4458, 0.1096], ["O", 0.2725, 0.9756, 0.9847], ["O", 0.2273, 0.6693, 0.4698], ["Lu", 0.5411, 0.2329, 0.2369], ["O", 0.0964, 0.3558, 0.8676], ["O", 0.9884, 0.634, 0.8227], ["O", 0.518, 0.5652, 0.1512], ["O", 0.1886, 0.4834, 0.5931], ["O", 0.4578, 0.8519, 0.0755], ["O", 0.9518, 0.5431, 0.5681], ["O", 0.1549, 0.7652, 0.9953], ["O", 0.5558, 0.5302, 0.8094], ["O", 0.9718, 0.5735, 0.0454], ["O", 0.7401, 0.6475, 0.3098], ["O", 0.3101, 0.7316, 0.2646], ["O", 0.0254, 0.0428, 0.0122], ["O", 0.9195, 0.8838, 0.6961]]}, "run_times": ["r²SCAN and HSE06 on the channel's crystal in our DFT code (4 atoms): 11 s on 16 vCPUs (Intel Xeon).", "melt, quench and vibrations of the glass with PET-MAD, 6 runs (96 atoms): 1,146 to 2,656 s each on 4 vCPUs (AMD EPYC, Intel Xeon).", "r²SCAN relaxation of the glass in our DFT code, 6 runs (96 atoms): 163 to 670 s each on 16 vCPUs (AMD EPYC, Intel Xeon).", "levels of the glass in our DFT code, once with HSE06 and twice with dielectric-dependent PBE0, 6 runs (96 atoms): 315 to 1,113 s each on 16 vCPUs (AMD EPYC, Intel Xeon).", "melt and quench of the insulator on the channel with PET-MAD, 10 runs (279 atoms): 763 to 3,593 s each on 16 vCPUs (AMD EPYC, Intel Xeon).", "r²SCAN relaxation of the stack in our DFT code, 10 runs (369 atoms): 353 to 608 s each on 16 vCPUs (AMD EPYC, Intel Xeon)."]}